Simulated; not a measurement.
{"formula": "Sc2Se2S", "space_group": "Immm", "property": "effective masses", "method": {"name": "r²SCAN without spin–orbit coupling or phonons, as the bare bands' conductivity masses, averaged over each edge's carriers at 300 K", "program": "The DFT code and BoltzTraP2 26.3.1", "known_error": "In our tests against HSE06 with spin–orbit coupling, r²SCAN's mean masses were 8% off for the electrons of 12 semiconductors and 13% off for the holes of nine, which were mostly too light."}, "notes": ["A carrier's mass is the harmonic mean over directions.", "The distance to the next band is the least at one k-point, among the states within 0.1 eV of the edge.", "Coordinates of k are in the reciprocal axes of the conventional cell."], "structure": {"cell": {"a": 3.731, "b": 5.397, "c": 11.519}, "sites": [["Sc", "4i", 0, 0, 0.1571], ["Se", "4j", 0.5, 0, 0.3235], ["S", "2b", 0, 0.5, 0.5]], "relaxed_in": "r²SCAN", "starting_structure": "a calculated one from the Alexandria database"}, "values": {"electron_mass_mₑ": 0.49, "electron_masses_by_direction_mₑ": {"along a": 0.28, "along c": 0.51, "along b": 2.0}, "electron_density_of_states_mass_mₑ": 0.62, "effective_density_of_conduction_states_at_300_K_per_cm3": 1.2e+19, "conduction_bottom_at": "zone-boundary point k = (0, 0, 1)", "distance_to_the_next_conduction_band_eV": 1.19, "hole_mass_mₑ": 0.37, "hole_masses_by_direction_mₑ": {"along a": 0.19, "along b": 0.56, "along c": 0.87}, "hole_density_of_states_mass_mₑ": 0.43, "effective_density_of_valence_states_at_300_K_per_cm3": 7.1e+18, "valence_top_at": "Γ", "distance_to_the_next_valence_band_eV": 0.21}, "ground_state": {"method": "r²SCAN", "program": "dft", "energy_above_hull_meV_per_atom": 35, "magnetic_order": "none"}, "notes_on_the_results": {"notes": ["The remaining notes are on the crystal's structure and ground state.", "At its size, the gap in r²SCAN is typically 20 to 40% too narrow, by our tests, and can be under half the real one."]}, "run_times": {"this_property": ["r²SCAN single point with band energies, 6 runs (5 atoms, 192 k-points): from 9 s (bands at 112 k-points) to 11 s (bands at 320 k-points) on 4 vCPUs (AMD EPYC), summing to 61 s.", "BoltzTraP2, band interpolation and Boltzmann transport (5 atoms, 4 bands, 610 irreducible k-points): 52 s on 4 vCPUs (AMD EPYC).", "Together these used 7.5 vCPU-minutes."]}}